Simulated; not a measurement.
{"formula": "Na5Tb4Si4O16F", "space_group": "I-4", "property": "lattice thermal conductivity", "of": {"temperature_K": 600}, "method": {"name": "the phonons' Boltzmann equation with three-phonon, four-phonon and isotope scattering, and wave-like tunnelling between branches, on forces from r²SCAN", "program": "Our DFT code, phono3py 4.13 and FourPhonon 1.3, with our own scripts for the force constants", "known_error": "In our tests near 300 K, some in PBEsol, crystals that were too anharmonic for this method or had imaginary modes came out at 0.3 to 4 times the measured value."}, "notes": ["The crystal is taken as perfectly ordered, and any mixing of its elements on one kind of site, as in a solid solution, would usually lower the conductivity, and greatly if their masses differ widely.", "An element's sites are numbered in the order in which the structure lists them.", "Wavevectors q are in the reciprocal axes of the conventional cell.", "Our tests of these vibrations against measurement had no crystal with a partly filled 4f shell in the core.", "The remaining notes are on the crystal's structure and ground state.", "Tb is calculated as trivalent, with its 4f electrons held in the core, so their moment and levels are left out. Its PAW file is pslibrary's, regenerated with an added f projector that was set by agreement with VASP.", "Tb's filled 4f level can really lie above the anions' bands, and narrow the gap greatly.", "The gap in r²SCAN is usually too narrow, unless a real 4f level lies inside it."], "caution": "Some of these results are doubtful; see the notes after them.", "structure": {"cell": {"a": 11.59, "c": 5.411}, "sites": [["Na", "2a", 0, 0, 0], ["Na", "8g", 0.0891, 0.3945, 0.4889], ["Tb", "8g", 0.1157, 0.8177, 0.4761], ["Si", "8g", 0.1036, 0.2471, 0.9891], ["O", "8g", 0.0339, 0.208, 0.7416], ["O", "8g", 0.0486, 0.1853, 0.2313], ["O", "8g", 0.1092, 0.3869, 0.0191], ["O", "8g", 0.2032, 0.7644, 0.0657], ["F", "2b", 0, 0, 0.5]], "relaxed_in": "r²SCAN", "starting_structure": "a calculated one from the Materials Project"}, "values": {"conductivity_W_per_m_K": null}, "ground_state": {"method": "r²SCAN", "program": "our DFT code", "energy_above_hull_meV_per_atom": 0, "magnetic_order_without_4f_moments": "none"}, "notes_on_the_results": {"notes": ["The conductivity isn't settled, since the calculation gives its phonons a mean width of 10.0% of their frequencies, which is too wide for the method, whose limit is 8%. That width may be the method's error, since the crystal has stiff bonds, with phonons up to 1038 cm⁻¹, and where such bonds swing, as in a molecular ion, this method can overstate four-phonon scattering. Without four-phonon scattering, whose calculated rates are unsure once they are so high, the mean width would be 4.8%. The fitted force constants give no imaginary phonon.", "The solution itself came to 1.12 W/(m K), as a mean over directions. That and the figures below may be far off, and count as no values. In our tests, crystals that were too anharmonic mostly came out at 0.4 to 0.9 times their measured conductivities, but CuI at 4 times. The force constants were fitted to the forces in 70 randomly displaced supercells, with Born charges found by perturbation theory in our DFT code with r²SCAN.", "By direction, the solution came to 1.05 W/(m K) in the plane of a and b, and 1.25 along c.", "The heat capacity is 3.10 MJ/(m³ K). In displacements as large as classical thermal motion's, the cubic forces are 20% of the harmonic ones. The strongest bonds set that figure, which says little of a loosely held atom. Over all the modes, most of which carry little heat, the phonons' widths are on average 10.0% of their frequencies, and would be 4.8% without four-phonon scattering. Four-phonon collisions make 31% of the scattering of those that carry the heat.", "Half of the heat is carried by phonons below 53 cm⁻¹, and nine tenths below 277, in a spectrum that reaches 1038 and whose widest gap runs from 573 to 855. Half is carried by free paths of over 5.8 nm, in modes that hold 0.38% of the heat capacity. Half is carried by phonons that are faster than 2.8 km/s, and half by those that live longer than 2.0 ps. These medians follow whichever modes still carry the heat, so more scattering can raise them.", "By frequency, in steps of 100 cm⁻¹ from zero, the shares of the heat are 78, 6, 7, 3, 1 and 2%, with 3% above 600. By branch, counted from the lowest at each wavevector, the first 6 carry 23, 35, 18, 1, 1 and 1%, and the other 84 together 22%.", "These are the 8 modes with the largest shares of the heat on this mesh of 162 wavevectors, each with its number of equivalent wavevectors, its frequency, speed and lifetime, and their joint share: branch 2 at q = (1/3, 0, 0), ×4, 31 cm⁻¹, 3.0 km/s, 6.8 ps, 7.8%; branch 3 at q = (1/3, 0, 0), ×4, 55 cm⁻¹, 5.3 km/s, 2.0 ps, 7.4%; branch 2 at q = (1/3, 0, 1/9), ×8, 39 cm⁻¹, 3.1 km/s, 3.6 ps, 7.0%; branch 1 at q = (1/3, 0, 1/9), ×8, 36 cm⁻¹, 2.8 km/s, 3.0 ps, 4.8%; branch 1 at q = (1/3, 0, 0), ×4, 29 cm⁻¹, 3.0 km/s, 4.0 ps, 4.5%; branch 3 at q = (1/3, 0, 1/9), ×8, 67 cm⁻¹, 4.8 km/s, 0.88 ps, 4.2%; branch 2 at q = (0, 0, 1/9), ×2, 22 cm⁻¹, 3.2 km/s, 9.7 ps, 4.0%; branch 1 at q = (0, 0, 1/9), ×2, 22 cm⁻¹, 3.2 km/s, 9.7 ps, 4.0%. The modes nearest Γ also stand for the longer waves that the mesh misses, so their shares, and those of the lowest frequencies, depend on the mesh. The four-phonon rates are sampled at random, so the lifetime and share of a mode that is scattered mostly that way can be far off.", "It would be 25% higher without four-phonon scattering, the same with one isotope of each element, and the same by relaxation times, which treat every collision as resisting the flow. Tunnelling between modes gives 59% of it, or 0.66 W/(m K), which is left out of the shares of the heat above. Our own correction for the longest sound waves, which phono3py's mesh samples poorly, gives 8% of the conductivity. In grains of 100 nm, whose walls scatter every phonon, it is 1.08 W/(m K), or 96% as much. That includes 0.66 W/(m K) of tunnelling, which was calculated again with the walls' scattering added to the modes' widths. Of the heat in those grains, tunnelling aside, half is carried below 53 cm⁻¹ and nine tenths below 300, and the lowest three branches carry 73%. With tunnelling, the conductivity within such a grain is 1.02 W/(m K) along a, 1.02 along b and 1.20 along c. Tunnelling isn't calculated again for the mean values without four-phonon scattering and with one isotope of each element, but is held at 0.66 W/(m K).", "By the fitted force constants, the lowest optical mode at Γ is 83 cm⁻¹, with 59% of its kinetic energy on Na (41% on Na1 and 18% on Na2), 24% on Tb and 12% on O; and the lowest mode of the waves that double the cell, at q = (1/2, 1/2, 0), is 50 cm⁻¹, moving the atoms mostly along c, with 65% of its kinetic energy on Tb and 21% on O. A mode can be low because its atoms are heavy, so these shares needn't show which atom is held most loosely.", "At 600 K its phonons are strongly damped. Heat then also shifts their frequencies, which is left out, and can change the value by a third or more. The widths and the four-phonon share may be too high, and the conductivity too low, since the crystal has stiff bonds, with phonons up to 1038 cm⁻¹, and where such bonds swing, as in a molecular ion, this method can overstate four-phonon scattering. The 4f levels of Tb, which scatter phonons and hold heat in a real crystal, are left out.", "A separate calculation of its harmonic spectrum, by frozen waves, found no imaginary mode at its own wavevectors."]}, "run_times": {"this_property": ["Drawing of randomly displaced supercells: 4 s on 4 vCPUs (AMD EPYC).", "Our DFT code, r²SCAN single point, 74 runs: from 11 s (150 atoms, 2 k-points) to 54 s (150 atoms, 2×2×2 k-mesh) on 16 vCPUs, summing to 27 min.", "Our DFT code, r²SCAN DFPT permittivity and Born charges with their ground state (30 atoms, 24 k-points): 2.0 min on 16 vCPUs (AMD EPYC).", "phono3py and FourPhonon, phonon Boltzmann transport with three-phonon scattering and randomly sampled four-phonon processes, after a fit of force constants to given forces (30 atoms, 162 three-phonon q-points): 7.1 min on 16 vCPUs (Intel Xeon).", "Together these used 9.6 vCPU-hours."]}}